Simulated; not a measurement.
{"formula": "V12RhAl3", "space_group": "Pmmm", "property": "magnetic moments under pressure", "method": {"name": "r²SCAN, from cells of slightly less and more volume with the shape and atoms relaxed, at 0 K", "program": "dft", "known_error": "In our tests of r²SCAN on three strongly magnetic metals, the net moment's fall with pressure was within 12% of the measured one in two of them, but three times too small in YFe₂, and in 29 crystals whose d ln m/d ln V was 1 or more, another meta-GGA found no magnetic order in half, and typically differed by a factor of two in the rest."}, "caution": "Some of these results are doubtful; see the notes after them.", "values": {"log_moment_slope_with_log_volume": null, "hydrostatic_bulk_modulus_GPa": 169}, "structure": {"cell": {"a": 4.765, "b": 4.746, "c": 9.586}, "sites": [["V", "2m", 0, 0.2513, 0], ["V", "2n", 0, 0.2433, 0.5], ["V", "2s", 0.5, 0, 0.1183], ["V", "2s", 0.5, 0, 0.3676], ["V", "4x", 0.2547, 0.5, 0.2477], ["Rh", "1f", 0.5, 0.5, 0], ["Al", "1h", 0.5, 0.5, 0.5], ["Al", "2q", 0, 0, 0.25]], "relaxed_in": "r²SCAN", "starting_structure": "a calculated one from the Alexandria database"}, "ground_state": {"method": "r²SCAN", "program": "dft", "energy_above_hull_meV_per_atom": 70, "magnetic_order": "antiferromagnetic", "kind_of_order_is_decided_in_this_method": false}, "notes_on_the_results": {"notes": ["With 2% less and more volume (steps of 0.02 in ln V), and the shape and atoms relaxed, in the same magnetic order, the pressure changes by +3.52 and −3.23 GPa, which is a bulk modulus of 169 GPa. Each 1% of volume changes a by 0.38%, b by 0.32% and c by 0.29%.", "The integral of the spin density's size, which is 0.18 μB per atom, changes by −75.84% when squeezed and by +43.99% when stretched. Those make no single slope, as where the spin state changes. The squeezed side alone gives a d ln m/d ln V of 37.92 and the stretched side 22.00, and neither counts as a result.", "Its elastic constants didn't settle whether the structure is mechanically stable, and these results are for it with its symmetry kept.", "The remaining notes are on the crystal's structure and ground state.", "The magnetic order is undecided, since the lowest states are too close to rank with confidence. DFT often gives a metal weak moments that the real one lacks, so this one's may not be real."]}, "run_times": {"this_property": ["r²SCAN relaxation in a fixed cell, 7 runs (16 atoms, 448 k-points, spin-polarised): from 2.1 min (3 steps) to 6.2 min (6 steps) on 16 vCPUs, summing to 28 min."]}}